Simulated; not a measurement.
{"formula": "Ru2ZrGa", "space_group": "P4/mmm", "property": "relaxed structure and formation energy", "method": {"name": "r²SCAN", "program": "dft", "known_error": "On alloys and other crystals with few anions or none in our tests, it missed measured formation enthalpies by 0.05 eV per atom and volumes by 1.5% on average. Its competing phases and elements may have used any of our builds. Put on one zero, their energies agreed within 0.13 meV per atom in nine of ten, but about one magnetic run in fifty ended in another state."}, "notes": ["A learned potential took the relaxation's first steps, and DFT finished it. No distortion of lower symmetry was looked for, except any that an order of spins or orbitals brings, so the crystal may be unstable against one.", "The hull is built from a list of measured and predicted phases of these elements, in the same method. Most of those were relaxed by a learned potential and then loosely by DFT, which in a few left the potential's cell as it was.", "In our tests the cohesive energies of 22 transition metals missed by 0.4 eV per atom on average, and a compound carries its elements' errors in proportion.", "The states at the Fermi level are averaged over about 0.1 eV.", "The formation energy is relative to hcp Ru, ω-Zr (lower in r²SCAN than its usual form) and α-Ga."], "values": {"formation_energy_eV_per_atom": -0.568, "energy_above_hull_meV_per_atom": 35, "cohesive_energy_eV_per_atom": 5.85, "band_gap_eV": 0.0, "states_at_fermi_level_per_eV_per_atom": 0.47, "unenhanced_sommerfeld_coefficient_mJ_per_K2_per_mol_of_atoms": 1.11, "density_g_per_cm3": 9.77, "volume_Å3_per_atom": 15.43, "magnetic_order": "none", "dimensions_of_bonding": 3, "is_polar": false, "nearest_neighbours_Å": {"Ru–Ga": 2.66, "Ru–Zr": 2.78}, "neighbours": {"Ru": "4 Ga at 2.66 Å, 4 Zr at 2.78 Å and 6 Ru (1 at 2.83, 4 at 3.18 and 1 at 3.26 Å)", "Zr": "8 Ru at 2.78 Å, 2 Ga at 3.05 Å and 4 Zr at 3.18 Å", "Ga": "8 Ru at 2.66 Å and 2 Zr at 3.05 Å"}, "shortest_distances_of_other_pairs_Å": {"Ga–Ga": 3.18}, "lowest_mixture_of_other_formulas": [{"formula": "ZrRu3Ga2", "space_group": "P-3m1", "share_of_atoms": 0.6, "formation_energy_eV_per_atom": -0.549, "structure_is_by_analogy": true}, {"formula": "Zr3Ru4Ga", "space_group": "R-3m", "share_of_atoms": 0.4, "formation_energy_eV_per_atom": -0.683, "structure_is_by_analogy": true}], "energy_above_that_mixture_meV_per_atom": 35}, "structure": {"cell": {"a": 3.181, "c": 6.097}, "sites": [["Ru", "2g", 0, 0, 0.2675], ["Zr", "1c", 0.5, 0.5, 0], ["Ga", "1d", 0.5, 0.5, 0.5]], "relaxed_in": "r²SCAN", "before_relaxation": {"source": "a calculated one from the Open Quantum Materials Database", "space_group": "P4/mmm", "cell": {"a": 3.206, "c": 6.139}, "sites": [["Ru", "2g", 0, 0, 0.267], ["Zr", "1c", 0.5, 0.5, 0], ["Ga", "1d", 0.5, 0.5, 0.5]]}}, "notes_on_the_results": {"notes": ["Another structure of this formula, one from the Materials Project in space group Fm-3m, lies 30 meV per atom below the crystal. That structure has a formation energy of −0.598 eV per atom and 15.3 Å³ per atom, and is listed with 4 atoms in its primitive cell. On its own mesh of k-points, that structure's gap is zero in r²SCAN.", "No lower state came from starting with parallel spins."]}, "run_times": {"relaxation_and_ground_state": ["The learned potential PET-MAD, first guess at the structure, which DFT may not use (4 atoms): 15 s on 4 vCPUs (AMD EPYC).", "r²SCAN single point, 4 runs (4 atoms): from 6 s to 12 s (both of those: 512 k-points, spin-polarised, light settings) on 4 vCPUs, summing to 34 s.", "r²SCAN relaxation (4 atoms, 576 k-points, 5 steps): 12 s on 4 vCPUs (Intel Xeon).", "r²SCAN relaxation (4 atoms, 3,388 k-points, 4 steps): 6 s on 16 vCPUs (AMD EPYC).", "r²SCAN single point with band energies (4 atoms, 720 k-points, bands at 306 k-points): 13 s on 4 vCPUs (Intel Xeon).", "Together these used 6.5 vCPU-minutes."]}}